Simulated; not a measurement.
{"material": "amorphous La₀.₉Ca₀.₁O₁.₂₄N₀.₁₄ on GaN", "family": "amorphous insulators on GaN and silicon carbide", "design": {"channel": "GaN", "host": "La", "guest": "Ca", "share": 0.1, "nitrogen": 0.1}, "what": "one periodic stack of partly crystallised La₀.₉Ca₀.₁O₁.₂₄N₀.₁₄ and GaN(0001), with two interfaces", "formula": "Ca4Ga120La36H18N126O58", "method": "Quenched from the melt with the learned potential PET-MAD, and partly relaxed in r²SCAN with the channel's inner planes held. The barriers use this stack's line-up, HSE06 edges for the channel, and dielectric-dependent PBE0 edges for the vibrating glass. The channel is two mirrored halves, whose backs are capped with hydrogen and face each other across a gap.", "check_against_measurements": {"summary": "Barriers for holes were compared with 18 photoemission values from three groups, mostly of simple oxides on GaN. A change of insulator within one group's values was 0.63 eV off, against 1.03 eV for predicting no change, but among the metal oxides alone it was hardly better than predicting no change. Barriers for electrons failed the same check (1.6 eV off, no better than no change), and oxynitrides, the interface's own dipole and the other properties are unchecked.", "properties": {"barrier for holes": {"bar": "missed, with an error in a change of 0.63 eV, where 0.5 was allowed and predicting no change gives 1.03", "least_change_taken_as_resolved": "0.65 eV"}}, "failed": {"barrier for electrons": "an error in a change of 1.63 eV, against a bar of 0.50 and 1.60 for predicting no change"}}, "known_limit": "Against 12 measured cases on GaN and SiC, ten of this method's conduction edges were within about 0.8 eV, as often high as low. MgO's was about 3 eV too low, and that of an oxide of Al and Ti 1.5 eV too high. So a change in the barrier for electrons between insulators was no better than predicting none.", "caveats": ["By our own rule, a cell is partly crystallised if its cations' strongest Bragg peak is over half a perfect crystal's. Glassy ones have 0.15 to 0.4 of it, and some lie between.", "The hybrid's gaps of these glasses can miss those of real films by about 2 eV either way. Silica's is 9.9 eV against a measured 8.9 (Afanas'ev and Stesmans, 2000), and MgO's barriers on GaN are 2.3 eV for holes and 0.1 for electrons, against a measured 1.2 and 2.8 (Supardan and colleagues, 2019)."], "against_photoemission": "This very pair wasn't compared. In the check's La₂O₃ on GaN, the barrier for holes is 0.97 eV below one group's measured value. Nitrogen moves the valence edge, and this design may miss by another amount.", "quench_ps": 13.8, "partly_crystallised": true, "strongest_bragg_peak_of_the_cations": 0.57, "barriers_ev": {"electrons": 1.241, "holes": -0.807}, "r2scan_gap_at_one_k_point_ev": 1.145, "largest_force_left_ev_angstrom": 0.068, "structure_from_learned_potential": {"lattice_angstrom": [[9.567, 5.524, 0.0], [-9.567, 5.524, 0.0], [0.0, 0.0, 49.317]], "sites_fractional": [["Ga", 0.0182, 0.5, 0.5652], ["Ga", 0.1666, 0.8397, 0.5593], ["Ga", 0.9972, 0.9994, 0.5694], ["Ga", 0.1677, 0.3555, 0.5683], ["Ga", 0.3168, 0.653, 0.5677], ["Ga", 0.331, 0.1756, 0.5715], ["Ga", 0.5007, 0.5017, 0.57], ["Ga", 0.6618, 0.8295, 0.5717], ["Ga", 0.4978, 0.9969, 0.5723], ["Ga", 0.6751, 0.3303, 0.5711], ["Ga", 0.8419, 0.6638, 0.5712], ["Ga", 0.8394, 0.1657, 0.5685], ["N", 0.1683, 0.676, 0.5523], ["N", 0.3354, 0.0082, 0.5572], ["N", 0.1643, 0.1762, 0.5581], ["N", 0.3409, 0.5025, 0.5537], ["N", 0.4912, 0.8265, 0.5582], ["N", 0.5059, 0.3342, 0.5581], ["N", 0.6729, 0.6661, 0.5581], ["N", 0.8284, 0.9938, 0.5563], ["N", 0.6661, 0.1604, 0.5573], ["N", 0.8424, 0.498, 0.5571], ["N", 0.9973, 0.8342, 0.5549], ["N", 0.9963, 0.3279, 0.5527], ["Ga", 0.1672, 0.6663, 0.5135], ["Ga", 0.3373, 0.0043, 0.5159], ["Ga", 0.1664, 0.1684, 0.5173], ["Ga", 0.3347, 0.4998, 0.5152], ["Ga", 0.4995, 0.8327, 0.5175], ["Ga", 0.5013, 0.334, 0.5175], ["Ga", 0.6672, 0.6668, 0.5176], ["Ga", 0.832, 0.9989, 0.5167], ["Ga", 0.6671, 0.1662, 0.5172], ["Ga", 0.8337, 0.4996, 0.5168], ["Ga", 0.9965, 0.833, 0.5151], ["Ga", 0.9992, 0.3314, 0.5144], ["N", 0.0, 0.5, 0.5033], ["N", 0.1667, 0.8333, 0.5033], ["N", 0.0, 0.0, 0.5033], ["N", 0.1667, 0.3333, 0.5033], ["N", 0.3333, 0.6667, 0.5033], ["N", 0.3333, 0.1667, 0.5033], ["N", 0.5, 0.5, 0.5033], ["N", 0.6667, 0.8333, 0.5033], ["N", 0.5, 0.0, 0.5033], ["N", 0.6667, 0.3333, 0.5033], ["N", 0.8333, 0.6667, 0.5033], ["N", 0.8333, 0.1667, 0.5033], ["Ga", 0.0, 0.5, 0.4636], ["Ga", 0.1667, 0.8333, 0.4636], ["Ga", 0.0, 0.0, 0.4636], ["Ga", 0.1667, 0.3333, 0.4636], ["Ga", 0.3333, 0.6667, 0.4636], ["Ga", 0.3333, 0.1667, 0.4636], ["Ga", 0.5, 0.5, 0.4636], ["Ga", 0.6667, 0.8333, 0.4636], ["Ga", 0.5, 0.0, 0.4636], ["Ga", 0.6667, 0.3333, 0.4636], ["Ga", 0.8333, 0.6667, 0.4636], ["Ga", 0.8333, 0.1667, 0.4636], ["N", 0.1667, 0.6667, 0.4506], ["N", 0.3333, 1.0, 0.4506], ["N", 0.1667, 0.1667, 0.4506], ["N", 0.3333, 0.5, 0.4506], ["N", 0.5, 0.8333, 0.4506], ["N", 0.5, 0.3333, 0.4506], ["N", 0.6667, 0.6667, 0.4506], ["N", 0.8333, 1.0, 0.4506], ["N", 0.6667, 0.1667, 0.4506], ["N", 0.8333, 0.5, 0.4506], ["N", 0.0, 0.8333, 0.4506], ["N", 1.0, 0.3333, 0.4506], ["Ga", 0.1667, 0.6667, 0.4109], ["Ga", 0.3333, 1.0, 0.4109], ["Ga", 0.1667, 0.1667, 0.4109], ["Ga", 0.3333, 0.5, 0.4109], ["Ga", 0.5, 0.8333, 0.4109], ["Ga", 0.5, 0.3333, 0.4109], ["Ga", 0.6667, 0.6667, 0.4109], ["Ga", 0.8333, 1.0, 0.4109], ["Ga", 0.6667, 0.1667, 0.4109], ["Ga", 0.8333, 0.5, 0.4109], ["Ga", 0.0, 0.8333, 0.4109], ["Ga", 1.0, 0.3333, 0.4109], ["N", 0.0, 0.5, 0.398], ["N", 0.1667, 0.8333, 0.398], ["N", 0.0, 0.0, 0.398], ["N", 0.1667, 0.3333, 0.398], ["N", 0.3333, 0.6667, 0.398], ["N", 0.3333, 0.1667, 0.398], ["N", 0.5, 0.5, 0.398], ["N", 0.6667, 0.8333, 0.398], ["N", 0.5, 0.0, 0.398], ["N", 0.6667, 0.3333, 0.398], ["N", 0.8333, 0.6667, 0.398], ["N", 0.8333, 0.1667, 0.398], ["Ga", 0.0, 0.5, 0.3583], ["Ga", 0.1667, 0.8333, 0.3583], ["Ga", 0.0, 0.0, 0.3583], ["Ga", 0.1667, 0.3333, 0.3583], ["Ga", 0.3333, 0.6667, 0.3583], ["Ga", 0.3333, 0.1667, 0.3583], ["Ga", 0.5, 0.5, 0.3583], ["Ga", 0.6667, 0.8333, 0.3583], ["Ga", 0.5, 0.0, 0.3583], ["Ga", 0.6667, 0.3333, 0.3583], ["Ga", 0.8333, 0.6667, 0.3583], ["Ga", 0.8333, 0.1667, 0.3583], ["N", 0.1667, 0.6667, 0.3453], ["N", 0.3333, 1.0, 0.3453], ["N", 0.1667, 0.1667, 0.3453], ["N", 0.3333, 0.5, 0.3453], ["N", 0.5, 0.8333, 0.3453], ["N", 0.5, 0.3333, 0.3453], ["N", 0.6667, 0.6667, 0.3453], ["N", 0.8333, 1.0, 0.3453], ["N", 0.6667, 0.1667, 0.3453], ["N", 0.8333, 0.5, 0.3453], ["N", 0.0, 0.8333, 0.3453], ["N", 1.0, 0.3333, 0.3453], ["H", 0.3333, 1.0, 0.3246], ["H", 0.1667, 0.1667, 0.3246], ["H", 0.3333, 0.5, 0.3246], ["H", 0.5, 0.8333, 0.3246], ["H", 0.6667, 0.6667, 0.3246], ["H", 0.6667, 0.1667, 0.3246], ["H", 0.8333, 0.5, 0.3246], ["H", 0.0, 0.8333, 0.3246], ["H", 1.0, 0.3333, 0.3246], ["Ga", 0.9812, 0.4787, 0.0005], ["Ga", 0.1699, 0.8243, 0.9987], ["Ga", 0.004, 0.0019, 0.9956], ["Ga", 0.163, 0.334, 0.9999], ["Ga", 0.328, 0.6581, 0.0083], ["Ga", 0.3391, 0.1654, 0.9961], ["Ga", 0.5012, 0.4976, 0.9987], ["Ga", 0.6656, 0.8345, 0.9965], ["Ga", 0.4988, 0.9997, 0.9988], ["Ga", 0.6837, 0.3321, 0.9999], ["Ga", 0.8342, 0.6714, 0.0082], ["Ga", 0.8309, 0.1832, 0.9997], ["N", 0.1557, 0.6517, 0.0131], ["N", 0.3305, 0.9958, 0.0117], ["N", 0.1707, 0.167, 0.0104], ["N", 0.3347, 0.4945, 0.014], ["N", 0.4969, 0.8291, 0.0119], ["N", 0.5093, 0.3328, 0.0106], ["N", 0.6654, 0.6701, 0.0123], ["N", 0.8337, 0.0057, 0.009], ["N", 0.6585, 0.1582, 0.0148], ["N", 0.8333, 0.506, 0.0152], ["N", 0.0057, 0.8365, 0.0118], ["N", 0.0017, 0.3295, 0.0157], ["Ga", 0.163, 0.6648, 0.0534], ["Ga", 0.3339, 0.0008, 0.0517], ["Ga", 0.1676, 0.1665, 0.0511], ["Ga", 0.333, 0.4966, 0.0537], ["Ga", 0.5022, 0.8358, 0.0529], ["Ga", 0.5012, 0.3322, 0.0513], ["Ga", 0.664, 0.667, 0.0531], ["Ga", 0.8343, 0.0019, 0.0508], ["Ga", 0.6659, 0.1655, 0.0534], ["Ga", 0.833, 0.4988, 0.0544], ["Ga", 0.0034, 0.8368, 0.0528], ["Ga", 0.0005, 0.3325, 0.0539], ["N", 0.0, 0.5, 0.0656], ["N", 0.1667, 0.8333, 0.0656], ["N", 0.0, 0.0, 0.0656], ["N", 0.1667, 0.3333, 0.0656], ["N", 0.3333, 0.6667, 0.0656], ["N", 0.3333, 0.1667, 0.0656], ["N", 0.5, 0.5, 0.0656], ["N", 0.6667, 0.8333, 0.0656], ["N", 0.5, 0.0, 0.0656], ["N", 0.6667, 0.3333, 0.0656], ["N", 0.8333, 0.6667, 0.0656], ["N", 0.8333, 0.1667, 0.0656], ["Ga", 0.0, 0.5, 0.1053], ["Ga", 0.1667, 0.8333, 0.1053], ["Ga", 0.0, 0.0, 0.1053], ["Ga", 0.1667, 0.3333, 0.1053], ["Ga", 0.3333, 0.6667, 0.1053], ["Ga", 0.3333, 0.1667, 0.1053], ["Ga", 0.5, 0.5, 0.1053], ["Ga", 0.6667, 0.8333, 0.1053], ["Ga", 0.5, 0.0, 0.1053], ["Ga", 0.6667, 0.3333, 0.1053], ["Ga", 0.8333, 0.6667, 0.1053], ["Ga", 0.8333, 0.1667, 0.1053], ["N", 0.1667, 0.6667, 0.1183], ["N", 0.3333, 1.0, 0.1183], ["N", 0.1667, 0.1667, 0.1183], ["N", 0.3333, 0.5, 0.1183], ["N", 0.5, 0.8333, 0.1183], ["N", 0.5, 0.3333, 0.1183], ["N", 0.6667, 0.6667, 0.1183], ["N", 0.8333, 1.0, 0.1183], ["N", 0.6667, 0.1667, 0.1183], ["N", 0.8333, 0.5, 0.1183], ["N", 0.0, 0.8333, 0.1183], ["N", 1.0, 0.3333, 0.1183], ["Ga", 0.1667, 0.6667, 0.158], ["Ga", 0.3333, 1.0, 0.158], ["Ga", 0.1667, 0.1667, 0.158], ["Ga", 0.3333, 0.5, 0.158], ["Ga", 0.5, 0.8333, 0.158], ["Ga", 0.5, 0.3333, 0.158], ["Ga", 0.6667, 0.6667, 0.158], ["Ga", 0.8333, 1.0, 0.158], ["Ga", 0.6667, 0.1667, 0.158], ["Ga", 0.8333, 0.5, 0.158], ["Ga", 0.0, 0.8333, 0.158], ["Ga", 1.0, 0.3333, 0.158], ["N", 0.0, 0.5, 0.171], ["N", 0.1667, 0.8333, 0.171], ["N", 0.0, 0.0, 0.171], ["N", 0.1667, 0.3333, 0.171], ["N", 0.3333, 0.6667, 0.171], ["N", 0.3333, 0.1667, 0.171], ["N", 0.5, 0.5, 0.171], ["N", 0.6667, 0.8333, 0.171], ["N", 0.5, 0.0, 0.171], ["N", 0.6667, 0.3333, 0.171], ["N", 0.8333, 0.6667, 0.171], ["N", 0.8333, 0.1667, 0.171], ["Ga", 0.0, 0.5, 0.2107], ["Ga", 0.1667, 0.8333, 0.2107], ["Ga", 0.0, 0.0, 0.2107], ["Ga", 0.1667, 0.3333, 0.2107], ["Ga", 0.3333, 0.6667, 0.2107], ["Ga", 0.3333, 0.1667, 0.2107], ["Ga", 0.5, 0.5, 0.2107], ["Ga", 0.6667, 0.8333, 0.2107], ["Ga", 0.5, 0.0, 0.2107], ["Ga", 0.6667, 0.3333, 0.2107], ["Ga", 0.8333, 0.6667, 0.2107], ["Ga", 0.8333, 0.1667, 0.2107], ["N", 0.1667, 0.6667, 0.2236], ["N", 0.3333, 1.0, 0.2236], ["N", 0.1667, 0.1667, 0.2236], ["N", 0.3333, 0.5, 0.2236], ["N", 0.5, 0.8333, 0.2236], ["N", 0.5, 0.3333, 0.2236], ["N", 0.6667, 0.6667, 0.2236], ["N", 0.8333, 1.0, 0.2236], ["N", 0.6667, 0.1667, 0.2236], ["N", 0.8333, 0.5, 0.2236], ["N", 0.0, 0.8333, 0.2236], ["N", 1.0, 0.3333, 0.2236], ["H", 0.3333, 1.0, 0.2443], ["H", 0.1667, 0.1667, 0.2443], ["H", 0.3333, 0.5, 0.2443], ["H", 0.5, 0.8333, 0.2443], ["H", 0.6667, 0.6667, 0.2443], ["H", 0.6667, 0.1667, 0.2443], ["H", 0.8333, 0.5, 0.2443], ["H", 0.0, 0.8333, 0.2443], ["H", 1.0, 0.3333, 0.2443], ["O", 0.8837, 0.3503, 0.6545], ["La", 0.5378, 0.3743, 0.8668], ["La", 0.1107, 0.2108, 0.7543], ["O", 0.7779, 0.5008, 0.8503], ["La", 0.8294, 0.7914, 0.758], ["O", 0.8201, 0.7845, 0.705], ["O", 0.6503, 0.5776, 0.6569], ["O", 0.1901, 0.3956, 0.6519], ["O", 0.8584, 0.0347, 0.6541], ["La", 0.5435, 0.1852, 0.9296], ["N", 0.5584, 0.3445, 0.8023], ["O", 0.0024, 0.5316, 0.8075], ["O", 0.2348, 0.7398, 0.7795], ["O", 0.2593, 0.9205, 0.707], ["La", 0.4332, 0.6818, 0.8664], ["La", 0.9812, 0.3759, 0.9333], ["O", 0.393, 0.5946, 0.9127], ["La", 0.7166, 0.1271, 0.6348], ["O", 0.464, 0.4936, 0.6068], ["O", 0.6149, 0.5734, 0.7581], ["O", 0.1157, 0.1998, 0.7046], ["La", 0.7733, 0.3392, 0.8139], ["O", 0.1944, 0.5277, 0.8533], ["La", 0.5604, 0.3366, 0.7547], ["La", 0.3011, 0.1521, 0.6975], ["O", 0.3583, 0.1769, 0.9588], ["O", 0.1869, 0.7832, 0.9632], ["O", 0.6087, 0.8764, 0.9035], ["O", 0.5471, 0.1694, 0.88], ["Ca", 0.2738, 0.9386, 0.7532], ["O", 0.0787, 0.5901, 0.7067], ["La", 0.096, 0.2547, 0.8612], ["O", 0.838, 0.1883, 0.7081], ["O", 0.0141, 0.587, 0.9138], ["O", 0.1908, 0.7129, 0.6485], ["La", 0.0673, 0.7707, 0.8097], ["Ca", 0.2982, 0.7473, 0.6911], ["N", 0.8793, 0.0217, 0.7555], ["O", 0.4609, 0.698, 0.8109], ["N", 0.859, 0.7957, 0.8082], ["O", 0.1403, 0.4303, 0.7582], ["La", 0.419, 0.8041, 0.9364], ["La", 0.0796, 0.8185, 0.9287], ["N", 0.5221, 0.383, 0.9126], ["La", 0.2978, 0.329, 0.9352], ["O", 0.8946, 0.2949, 0.855], ["La", 0.806, 0.8004, 0.6344], ["La", 0.83, 0.9873, 0.9306], ["O", 0.861, 0.8074, 0.9102], ["O", 0.0257, 0.7747, 0.7466], ["O", 0.1038, 0.9704, 0.6637], ["La", 0.6134, 0.6232, 0.9242], ["La", 0.5373, 0.3625, 0.633], ["O", 0.5045, 0.0311, 0.7576], ["La", 0.0266, 0.7769, 0.6972], ["Ca", 0.8784, 0.0324, 0.8089], ["N", 0.8327, 0.3372, 0.9743], ["La", 0.7019, 0.0814, 0.8725], ["O", 0.6143, 0.6359, 0.8638], ["La", 0.032, 0.3651, 0.6903], ["La", 0.5968, 0.5799, 0.8101], ["O", 0.653, 0.8235, 0.9591], ["La", 0.0711, 0.1657, 0.6327], ["La", 0.9858, 0.5291, 0.6269], ["O", 0.9997, 0.9754, 0.9587], ["O", 0.2818, 0.1722, 0.8589], ["La", 0.3605, 0.5972, 0.6341], ["O", 0.8883, 0.0229, 0.8571], ["O", 0.428, 0.15, 0.6585], ["O", 0.2994, 0.1632, 0.755], ["O", 0.315, 0.1742, 0.6089], ["O", 0.9965, 0.9717, 0.6059], ["La", 0.9903, 0.5348, 0.8672], ["O", 0.8817, 0.6619, 0.6079], ["O", 0.6989, 0.3308, 0.6085], ["La", 0.5794, 0.5958, 0.6997], ["O", 0.317, 0.9179, 0.9117], ["O", 0.2889, 0.9747, 0.8143], ["O", 0.7133, 0.0985, 0.8034], ["O", 0.0862, 0.2623, 0.9071], ["La", 0.3176, 0.9806, 0.8658], ["La", 0.0295, 0.5552, 0.7555], ["N", 0.1637, 0.5121, 0.5939], ["O", 0.4833, 0.5085, 0.9625], ["O", 0.3714, 0.429, 0.8282], ["O", 0.5212, 0.0081, 0.9618], ["O", 0.1021, 0.2247, 0.8056], ["O", 0.4844, 0.9976, 0.6095], ["O", 0.4937, 0.3645, 0.7076], ["O", 0.7771, 0.1795, 0.9173], ["O", 0.6529, 0.8263, 0.609], ["Ca", 0.8907, 0.0196, 0.7001], ["O", 0.1442, 0.3669, 0.9639], ["La", 0.2741, 0.9699, 0.6325], ["La", 0.4673, 0.9108, 0.8017], ["La", 0.3119, 0.2036, 0.8108], ["O", 0.0723, 0.7849, 0.8579], ["O", 0.4743, 0.9048, 0.851], ["La", 0.2272, 0.5109, 0.8057], ["La", 0.854, 0.7945, 0.8615], ["La", 0.7379, 0.1326, 0.7514], ["O", 0.8904, 0.1894, 0.605], ["O", 0.4441, 0.6772, 0.6778], ["O", 0.7917, 0.3666, 0.7628]]}, "structure_after_r2scan": {"lattice_angstrom": [[9.567, 5.524, 0.0], [-9.567, 5.524, 0.0], [0.0, 0.0, 49.317]], "sites_fractional": [["Ga", 0.018, 0.4998, 0.5655], ["Ga", 0.1663, 0.8395, 0.5599], ["Ga", 0.996, 0.9995, 0.5699], ["Ga", 0.1681, 0.357, 0.5691], ["Ga", 0.3164, 0.6523, 0.5686], ["Ga", 0.331, 0.1762, 0.5715], ["Ga", 0.4999, 0.4996, 0.5688], ["Ga", 0.6601, 0.8271, 0.5717], ["Ga", 0.499, 0.9971, 0.5725], ["Ga", 0.6748, 0.3303, 0.5712], ["Ga", 0.8396, 0.6635, 0.5718], ["Ga", 0.8391, 0.1659, 0.5687], ["N", 0.1685, 0.6762, 0.5526], ["N", 0.3354, 0.0079, 0.5574], ["N", 0.1636, 0.1758, 0.5581], ["N", 0.3398, 0.5028, 0.5536], ["N", 0.4909, 0.8262, 0.5582], ["N", 0.5059, 0.3327, 0.5573], ["N", 0.6724, 0.6653, 0.5576], ["N", 0.8271, 0.9931, 0.5565], ["N", 0.6665, 0.1609, 0.5572], ["N", 0.8425, 0.4988, 0.5573], ["N", 0.9967, 0.8338, 0.5553], ["N", 0.9969, 0.3282, 0.5528], ["Ga", 0.1674, 0.6665, 0.5139], ["Ga", 0.3374, 0.0044, 0.5163], ["Ga", 0.1662, 0.1688, 0.5177], ["Ga", 0.3343, 0.4998, 0.5153], ["Ga", 0.4991, 0.8324, 0.5178], ["Ga", 0.5013, 0.3335, 0.5174], ["Ga", 0.6675, 0.6669, 0.5176], ["Ga", 0.8317, 0.9987, 0.517], ["Ga", 0.6671, 0.1662, 0.5174], ["Ga", 0.8338, 0.4997, 0.5172], ["Ga", 0.9963, 0.833, 0.5156], ["Ga", 0.9995, 0.3314, 0.5147], ["N", 0.0, 0.5, 0.5033], ["N", 0.1667, 0.8333, 0.5033], ["N", 0.0, 0.0, 0.5033], ["N", 0.1667, 0.3333, 0.5033], ["N", 0.3333, 0.6667, 0.5033], ["N", 0.3333, 0.1667, 0.5033], ["N", 0.5, 0.5, 0.5033], ["N", 0.6667, 0.8333, 0.5033], ["N", 0.5, 0.0, 0.5033], ["N", 0.6667, 0.3333, 0.5033], ["N", 0.8333, 0.6667, 0.5033], ["N", 0.8333, 0.1667, 0.5033], ["Ga", 0.0, 0.5, 0.4636], ["Ga", 0.1667, 0.8333, 0.4636], ["Ga", 0.0, 0.0, 0.4636], ["Ga", 0.1667, 0.3333, 0.4636], ["Ga", 0.3333, 0.6667, 0.4636], ["Ga", 0.3333, 0.1667, 0.4636], ["Ga", 0.5, 0.5, 0.4636], ["Ga", 0.6667, 0.8333, 0.4636], ["Ga", 0.5, 0.0, 0.4636], ["Ga", 0.6667, 0.3333, 0.4636], ["Ga", 0.8333, 0.6667, 0.4636], ["Ga", 0.8333, 0.1667, 0.4636], ["N", 0.1667, 0.6667, 0.4506], ["N", 0.3333, 1.0, 0.4506], ["N", 0.1667, 0.1667, 0.4506], ["N", 0.3333, 0.5, 0.4506], ["N", 0.5, 0.8333, 0.4506], ["N", 0.5, 0.3333, 0.4506], ["N", 0.6667, 0.6667, 0.4506], ["N", 0.8333, 1.0, 0.4506], ["N", 0.6667, 0.1667, 0.4506], ["N", 0.8333, 0.5, 0.4506], ["N", 0.0, 0.8333, 0.4506], ["N", 1.0, 0.3333, 0.4506], ["Ga", 0.1667, 0.6667, 0.4109], ["Ga", 0.3333, 1.0, 0.4109], ["Ga", 0.1667, 0.1667, 0.4109], ["Ga", 0.3333, 0.5, 0.4109], ["Ga", 0.5, 0.8333, 0.4109], ["Ga", 0.5, 0.3333, 0.4109], ["Ga", 0.6667, 0.6667, 0.4109], ["Ga", 0.8333, 1.0, 0.4109], ["Ga", 0.6667, 0.1667, 0.4109], ["Ga", 0.8333, 0.5, 0.4109], ["Ga", 0.0, 0.8333, 0.4109], ["Ga", 1.0, 0.3333, 0.4109], ["N", 0.0, 0.5, 0.398], ["N", 0.1667, 0.8333, 0.398], ["N", 0.0, 0.0, 0.398], ["N", 0.1667, 0.3333, 0.398], ["N", 0.3333, 0.6667, 0.398], ["N", 0.3333, 0.1667, 0.398], ["N", 0.5, 0.5, 0.398], ["N", 0.6667, 0.8333, 0.398], ["N", 0.5, 0.0, 0.398], ["N", 0.6667, 0.3333, 0.398], ["N", 0.8333, 0.6667, 0.398], ["N", 0.8333, 0.1667, 0.398], ["Ga", 0.0, 0.5, 0.3583], ["Ga", 0.1667, 0.8333, 0.3583], ["Ga", 0.0, 0.0, 0.3583], ["Ga", 0.1667, 0.3333, 0.3583], ["Ga", 0.3333, 0.6667, 0.3583], ["Ga", 0.3333, 0.1667, 0.3583], ["Ga", 0.5, 0.5, 0.3583], ["Ga", 0.6667, 0.8333, 0.3583], ["Ga", 0.5, 0.0, 0.3583], ["Ga", 0.6667, 0.3333, 0.3583], ["Ga", 0.8333, 0.6667, 0.3583], ["Ga", 0.8333, 0.1667, 0.3583], ["N", 0.1667, 0.6667, 0.3453], ["N", 0.3333, 1.0, 0.3453], ["N", 0.1667, 0.1667, 0.3453], ["N", 0.3333, 0.5, 0.3453], ["N", 0.5, 0.8333, 0.3453], ["N", 0.5, 0.3333, 0.3453], ["N", 0.6667, 0.6667, 0.3453], ["N", 0.8333, 1.0, 0.3453], ["N", 0.6667, 0.1667, 0.3453], ["N", 0.8333, 0.5, 0.3453], ["N", 0.0, 0.8333, 0.3453], ["N", 1.0, 0.3333, 0.3453], ["H", 0.3333, 1.0, 0.3246], ["H", 0.1667, 0.1667, 0.3246], ["H", 0.3333, 0.5, 0.3246], ["H", 0.5, 0.8333, 0.3246], ["H", 0.6667, 0.6667, 0.3246], ["H", 0.6667, 0.1667, 0.3246], ["H", 0.8333, 0.5, 0.3246], ["H", 0.0, 0.8333, 0.3246], ["H", 1.0, 0.3333, 0.3246], ["Ga", 0.9828, 0.4805, 0.0002], ["Ga", 0.1698, 0.8261, 0.9987], ["Ga", 0.0037, 0.0029, 0.9958], ["Ga", 0.1621, 0.3351, 0.9999], ["Ga", 0.3282, 0.6592, 0.0069], ["Ga", 0.3379, 0.1674, 0.9961], ["Ga", 0.5015, 0.4998, 0.9984], ["Ga", 0.6671, 0.8375, 0.9959], ["Ga", 0.4987, 0.0023, 0.9988], ["Ga", 0.6845, 0.3333, 0.9995], ["Ga", 0.8349, 0.673, 0.0078], ["Ga", 0.8313, 0.1853, 0.9997], ["N", 0.157, 0.6534, 0.0133], ["N", 0.3303, 0.998, 0.012], ["N", 0.1702, 0.1685, 0.0108], ["N", 0.3347, 0.4959, 0.0139], ["N", 0.4971, 0.8307, 0.0117], ["N", 0.5098, 0.3348, 0.0107], ["N", 0.6665, 0.6724, 0.0123], ["N", 0.8343, 0.0076, 0.0095], ["N", 0.6592, 0.1602, 0.0151], ["N", 0.8341, 0.5078, 0.0151], ["N", 0.0061, 0.8379, 0.0122], ["N", 0.0018, 0.3311, 0.016], ["Ga", 0.1634, 0.6647, 0.053], ["Ga", 0.3338, 0.0012, 0.0515], ["Ga", 0.1675, 0.1667, 0.0509], ["Ga", 0.3329, 0.4972, 0.0533], ["Ga", 0.5019, 0.8356, 0.0523], ["Ga", 0.5014, 0.3326, 0.051], ["Ga", 0.6641, 0.6674, 0.0527], ["Ga", 0.8343, 0.0024, 0.0505], ["Ga", 0.6659, 0.1657, 0.0533], ["Ga", 0.833, 0.4991, 0.0541], ["Ga", 0.0035, 0.837, 0.0526], ["Ga", 0.0004, 0.3326, 0.0538], ["N", 0.0, 0.5, 0.0656], ["N", 0.1667, 0.8333, 0.0656], ["N", 0.0, 0.0, 0.0656], ["N", 0.1667, 0.3333, 0.0656], ["N", 0.3333, 0.6667, 0.0656], ["N", 0.3333, 0.1667, 0.0656], ["N", 0.5, 0.5, 0.0656], ["N", 0.6667, 0.8333, 0.0656], ["N", 0.5, 0.0, 0.0656], ["N", 0.6667, 0.3333, 0.0656], ["N", 0.8333, 0.6667, 0.0656], ["N", 0.8333, 0.1667, 0.0656], ["Ga", 0.0, 0.5, 0.1053], ["Ga", 0.1667, 0.8333, 0.1053], ["Ga", 0.0, 0.0, 0.1053], ["Ga", 0.1667, 0.3333, 0.1053], ["Ga", 0.3333, 0.6667, 0.1053], ["Ga", 0.3333, 0.1667, 0.1053], ["Ga", 0.5, 0.5, 0.1053], ["Ga", 0.6667, 0.8333, 0.1053], ["Ga", 0.5, 0.0, 0.1053], ["Ga", 0.6667, 0.3333, 0.1053], ["Ga", 0.8333, 0.6667, 0.1053], ["Ga", 0.8333, 0.1667, 0.1053], ["N", 0.1667, 0.6667, 0.1183], ["N", 0.3333, 1.0, 0.1183], ["N", 0.1667, 0.1667, 0.1183], ["N", 0.3333, 0.5, 0.1183], ["N", 0.5, 0.8333, 0.1183], ["N", 0.5, 0.3333, 0.1183], ["N", 0.6667, 0.6667, 0.1183], ["N", 0.8333, 1.0, 0.1183], ["N", 0.6667, 0.1667, 0.1183], ["N", 0.8333, 0.5, 0.1183], ["N", 0.0, 0.8333, 0.1183], ["N", 1.0, 0.3333, 0.1183], ["Ga", 0.1667, 0.6667, 0.158], ["Ga", 0.3333, 1.0, 0.158], ["Ga", 0.1667, 0.1667, 0.158], ["Ga", 0.3333, 0.5, 0.158], ["Ga", 0.5, 0.8333, 0.158], ["Ga", 0.5, 0.3333, 0.158], ["Ga", 0.6667, 0.6667, 0.158], ["Ga", 0.8333, 1.0, 0.158], ["Ga", 0.6667, 0.1667, 0.158], ["Ga", 0.8333, 0.5, 0.158], ["Ga", 0.0, 0.8333, 0.158], ["Ga", 1.0, 0.3333, 0.158], ["N", 0.0, 0.5, 0.171], ["N", 0.1667, 0.8333, 0.171], ["N", 0.0, 0.0, 0.171], ["N", 0.1667, 0.3333, 0.171], ["N", 0.3333, 0.6667, 0.171], ["N", 0.3333, 0.1667, 0.171], ["N", 0.5, 0.5, 0.171], ["N", 0.6667, 0.8333, 0.171], ["N", 0.5, 0.0, 0.171], ["N", 0.6667, 0.3333, 0.171], ["N", 0.8333, 0.6667, 0.171], ["N", 0.8333, 0.1667, 0.171], ["Ga", 0.0, 0.5, 0.2107], ["Ga", 0.1667, 0.8333, 0.2107], ["Ga", 0.0, 0.0, 0.2107], ["Ga", 0.1667, 0.3333, 0.2107], ["Ga", 0.3333, 0.6667, 0.2107], ["Ga", 0.3333, 0.1667, 0.2107], ["Ga", 0.5, 0.5, 0.2107], ["Ga", 0.6667, 0.8333, 0.2107], ["Ga", 0.5, 0.0, 0.2107], ["Ga", 0.6667, 0.3333, 0.2107], ["Ga", 0.8333, 0.6667, 0.2107], ["Ga", 0.8333, 0.1667, 0.2107], ["N", 0.1667, 0.6667, 0.2236], ["N", 0.3333, 1.0, 0.2236], ["N", 0.1667, 0.1667, 0.2236], ["N", 0.3333, 0.5, 0.2236], ["N", 0.5, 0.8333, 0.2236], ["N", 0.5, 0.3333, 0.2236], ["N", 0.6667, 0.6667, 0.2236], ["N", 0.8333, 1.0, 0.2236], ["N", 0.6667, 0.1667, 0.2236], ["N", 0.8333, 0.5, 0.2236], ["N", 0.0, 0.8333, 0.2236], ["N", 1.0, 0.3333, 0.2236], ["H", 0.3333, 1.0, 0.2443], ["H", 0.1667, 0.1667, 0.2443], ["H", 0.3333, 0.5, 0.2443], ["H", 0.5, 0.8333, 0.2443], ["H", 0.6667, 0.6667, 0.2443], ["H", 0.6667, 0.1667, 0.2443], ["H", 0.8333, 0.5, 0.2443], ["H", 0.0, 0.8333, 0.2443], ["H", 1.0, 0.3333, 0.2443], ["O", 0.8939, 0.36, 0.6543], ["La", 0.5309, 0.3805, 0.8664], ["La", 0.1088, 0.2148, 0.754], ["O", 0.7696, 0.5064, 0.8482], ["La", 0.8284, 0.7969, 0.7571], ["O", 0.8174, 0.7863, 0.7006], ["O", 0.6025, 0.5849, 0.6539], ["O", 0.2126, 0.3935, 0.6535], ["O", 0.8503, 0.0363, 0.6541], ["La", 0.5367, 0.1881, 0.9281], ["N", 0.5513, 0.353, 0.8], ["O", 0.9986, 0.5323, 0.8087], ["O", 0.2252, 0.7399, 0.7798], ["O", 0.2579, 0.9329, 0.7065], ["La", 0.4232, 0.6738, 0.8654], ["La", 0.9715, 0.3732, 0.9325], ["O", 0.3875, 0.5979, 0.9131], ["La", 0.7181, 0.138, 0.6355], ["O", 0.4576, 0.4792, 0.6049], ["O", 0.6098, 0.582, 0.7548], ["O", 0.1107, 0.2016, 0.7052], ["La", 0.7639, 0.3431, 0.8128], ["O", 0.1839, 0.5195, 0.8543], ["La", 0.559, 0.3479, 0.7528], ["La", 0.3006, 0.1629, 0.6965], ["O", 0.3539, 0.1845, 0.9594], ["O", 0.1812, 0.7806, 0.9638], ["O", 0.6171, 0.8794, 0.9036], ["O", 0.5415, 0.1735, 0.8784], ["Ca", 0.2726, 0.9444, 0.7524], ["O", 0.0817, 0.5969, 0.7071], ["La", 0.0915, 0.2536, 0.8619], ["O", 0.8438, 0.2017, 0.7084], ["O", 0.0053, 0.5839, 0.9135], ["O", 0.1625, 0.7315, 0.652], ["La", 0.0642, 0.7745, 0.8091], ["Ca", 0.2966, 0.7593, 0.6915], ["N", 0.8766, 0.027, 0.7553], ["O", 0.4494, 0.6944, 0.8106], ["N", 0.852, 0.7969, 0.8066], ["O", 0.1324, 0.4316, 0.758], ["La", 0.4335, 0.8181, 0.9351], ["La", 0.0797, 0.8154, 0.928], ["N", 0.518, 0.3879, 0.9127], ["La", 0.2981, 0.3378, 0.9351], ["O", 0.8875, 0.2959, 0.8555], ["La", 0.8031, 0.8061, 0.6356], ["La", 0.8456, 0.9982, 0.9284], ["O", 0.8679, 0.8126, 0.9097], ["O", 0.0247, 0.7821, 0.7452], ["O", 0.1125, 0.9961, 0.6623], ["La", 0.6142, 0.632, 0.9228], ["La", 0.5344, 0.3617, 0.6333], ["O", 0.4993, 0.0144, 0.7566], ["La", 0.0301, 0.7848, 0.6952], ["Ca", 0.875, 0.0385, 0.8082], ["N", 0.834, 0.3386, 0.9746], ["La", 0.6956, 0.0818, 0.8717], ["O", 0.6129, 0.6389, 0.8675], ["La", 0.0418, 0.3735, 0.6908], ["La", 0.5928, 0.586, 0.8089], ["O", 0.6595, 0.8342, 0.9589], ["La", 0.0732, 0.1685, 0.6337], ["La", 0.992, 0.5396, 0.6271], ["O", 0.9982, 0.9738, 0.9594], ["O", 0.2707, 0.1711, 0.8588], ["La", 0.3943, 0.5981, 0.636], ["O", 0.8861, 0.026, 0.8565], ["O", 0.4384, 0.1521, 0.6583], ["O", 0.3019, 0.17, 0.7526], ["O", 0.3154, 0.1756, 0.6087], ["O", 0.9911, 0.9711, 0.6062], ["La", 0.9816, 0.5344, 0.866], ["O", 0.8711, 0.6596, 0.6088], ["O", 0.6962, 0.3308, 0.6085], ["La", 0.5731, 0.6064, 0.7009], ["O", 0.3193, 0.9264, 0.912], ["O", 0.2884, 0.981, 0.8139], ["O", 0.7065, 0.102, 0.8034], ["O", 0.0679, 0.2399, 0.9091], ["La", 0.3134, 0.983, 0.8652], ["La", 0.0247, 0.5603, 0.7545], ["N", 0.1644, 0.5138, 0.5944], ["O", 0.4842, 0.518, 0.9627], ["O", 0.3753, 0.4357, 0.8322], ["O", 0.5199, 0.0177, 0.9623], ["O", 0.1035, 0.2335, 0.8054], ["O", 0.4891, 0.9979, 0.6097], ["O", 0.4972, 0.3768, 0.7055], ["O", 0.7675, 0.1824, 0.917], ["O", 0.6415, 0.8096, 0.6088], ["Ca", 0.8854, 0.0251, 0.6999], ["O", 0.1398, 0.369, 0.9644], ["La", 0.2781, 0.9754, 0.6331], ["La", 0.4623, 0.9094, 0.8014], ["La", 0.3105, 0.2105, 0.8111], ["O", 0.068, 0.7865, 0.8575], ["O", 0.467, 0.901, 0.8514], ["La", 0.2132, 0.5084, 0.8058], ["La", 0.8498, 0.7967, 0.8609], ["La", 0.7333, 0.1358, 0.751], ["O", 0.8882, 0.1915, 0.6048], ["O", 0.4383, 0.688, 0.68], ["O", 0.7869, 0.3699, 0.7627]]}, "definitions": "The barrier for holes is the channel's valence edge less the insulator's, and that for electrons is the insulator's conduction edge less the channel's. By our own rule, the glass's valence edge passes over one filled level for every 20 anions, which in oxides usually puts it 0.2 to 0.7 eV under the highest, and with nitrogen can put it further. Its conduction edge passes over up to as many empty levels that are spread over fewer than ten atoms.", "run_times": ["r²SCAN and HSE06 on the channel's crystal (4 atoms): 11 s on 16 vCPUs (Intel Xeon).", "melt, quench and vibrations of the glass with PET-MAD, 6 runs (93 atoms): 1,504 to 1,628 s each on 4 vCPUs (AMD EPYC).", "r²SCAN relaxation of the glass in the DFT code, 6 runs (93 atoms): 312 to 1,517 s each on 16 vCPUs (Intel Xeon).", "levels of the glass in the DFT code, once with HSE06 and twice with dielectric-dependent PBE0, 6 runs (93 atoms): 301 to 491 s each on 16 vCPUs (AMD EPYC, Intel Xeon).", "melt and quench of the insulator on the channel with PET-MAD, 10 runs (272 atoms): 555 to 3,339 s each on 16 vCPUs (AMD EPYC, Intel Xeon).", "r²SCAN relaxation of the stack in the DFT code, 10 runs (362 atoms): 483 to 1,519 s each on 16 vCPUs (AMD EPYC, Intel Xeon)."]}